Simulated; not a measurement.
{"fragment": "Al", "formula": "Al", "face": "Al₃Ti(110)", "about": "Part of a network of reactions for the thermal atomic layer deposition of Al3Ti on itself. The slab was cut from the crystal at rev-vdW-DF2's lattice (a = 3.833, c = 8.610 Å), and is 8.1 Å thick, with its lowest 57% of atoms held and Al outermost. In rev-vdW-DF2 it had the lowest surface energy of 23 endings of 9 low-index faces that aren't polar, each in its smallest cell, at chemical potentials midway between those of the film's equilibria with its two neighbouring solids. In rev-vdW-DF2's tests of this slab with Cl, CO and an adatom, a finer k-mesh than the energies' moved an energy of adsorption by up to 0.03 eV (1.9%), a wider cell (where the site was the same) by 0.007 eV (0.5%), and more held layers by 0.07 eV (4.5%), where the percentages are of those energies' mean size.", "method": "Plane-wave PAW DFT. rev-vdW-DF2 made the structures and vibrations, from starts that learned potentials proposed, and r²SCAN+rVV10, optB88-vdW and RPBE are single points on those structures. optB88-vdW is close kin to rev-vdW-DF2, so their agreement shows little, and RPBE has no dispersion, so it binds large fragments too weakly. A star marks what is adsorbed. Each fragment is alone in its cell on a clean face, where a film that grows is crowded and rough. Energies are electronic, with no zero-point energy unless they say so. The slab is Al66Ti18, with its lowest 48 atoms held, in a cell of 1.40 nm² by 22.5 Å, with a dipole correction. Its k-mesh is 2×2 shifted for structures and 3×3 shifted for energies, which are extrapolated from a Gaussian smearing of 0.2 eV. Each energy had a search for lower electronic states. rev-vdW-DF2's also tested for a magnet, and the other methods have spin only where it found one. Free molecules and solids were relaxed in rev-vdW-DF2 too, in cells and meshes of their own, and each method has one cutoff for them and the slab. Atoms count as bonded within 1.22 times the sum of their covalent radii plus 0.1 Å, and hollows of different stacking aren't told apart. Wavenumbers are with the slab held still, so by the reduced mass the stretch of a bond to one of its atoms is too low, by up to about half where that atom is much the lighter.", "search": "The learned potential PET-MAD relaxed 32 starts, which were made by docking it at random sites. Another learned potential relaxed 48 more starts. DFT relaxed 2 of the proposed structures.", "known_errors": ["Against 9 binding energies of H, O and small molecules on Ru, Rh and Ir, derived from measurements, the mean absolute error was 0.33 eV (29% of the mean size) in rev-vdW-DF2, 0.49 (43%) in r²SCAN+rVV10, 0.33 (29%) in optB88-vdW and 0.29 (25%) in RPBE. In rev-vdW-DF2, all of them were too strong. RPBE's error is mostly that of NH₃ and two alkanes, which it binds too weakly or not at all. In rev-vdW-DF2, 7 differences between them of over 0.2 eV (0.61 on average) were 25% off, and 100% had the right sign. So rev-vdW-DF2 missed our pass mark (0.2 eV and 25%, with differences under 50% off and 85% right in sign). Trends between faces are barely tested. No measured case had a halogen, a precursor or a large ligand, or was on Mo or a compound.", "A random 75 early fragments were searched again, about three times as hard and from another seed. In rev-vdW-DF2 that found a state over 0.1 eV lower (3% of a mean formation energy) in 6 of them, by at most 0.8 eV. The larger ones among them had had about 50 to 65 starts on PET-MAD, where later ones have 112."], "formation_energy_eV": {"reaction": "Al(solid) → Al*", "rev-vdW-DF2": 0.03, "r²SCAN+rVV10": 0.07, "optB88-vdW": 0.0, "RPBE": 0.03, "range": "0.07 eV, of values near zero (0.07 eV without RPBE)", "signs": "too near zero to tell"}, "in_rev-vdW-DF2": {"bonded": "Al to 5 Al", "bonds_to_the_slab_Å": {"Al1–Al(s)": [2.64, 2.81, 2.82, 2.82, 2.82]}, "bader_charge_e": 0.03, "work_function_eV": {"clean": 4.3, "with_it": 4.36}, "largest_move_of_a_slab_atom_Å": 0.27, "wavenumbers_cm-1": "101 198 204", "structure_Å": "Al1 0.00 0.00 1.28; Al(s) 0.00 0.00 -1.37; Al(s) -1.33 2.15 0.04; Al(s) 1.34 -2.15 0.04; Al(s) 1.34 2.15 0.04; Al(s) -1.34 -2.15 0.04"}, "run_times": ["a search for a fragment's poses with the learned potential PET-MAD (85 atoms): 59 s on 16 vCPUs (AMD EPYC).", "relaxations with a learned potential, and not DFT (85 atoms): 2 s on one shared H100.", "rev-vdW-DF2 relaxation of a slab, 3 runs (84 to 85 atoms): 22 to 141 s each on 16 vCPUs (AMD EPYC, Intel Xeon).", "rev-vdW-DF2 single point on a slab, with a search for lower electronic states, 3 runs (84 to 85 atoms): 23 to 342 s each on 16 vCPUs (AMD EPYC, Intel Xeon).", "r²SCAN+rVV10 single point on a slab, with a search for lower electronic states, 2 runs (84 to 85 atoms): 72 to 110 s each on 16 vCPUs (AMD EPYC).", "optB88-vdW single point on a slab, with a search for lower electronic states, 2 runs (84 to 85 atoms): 36 to 43 s each on 16 vCPUs (AMD EPYC).", "RPBE single point on a slab, with a search for lower electronic states, 2 runs (84 to 85 atoms): 31 to 69 s each on 16 vCPUs (AMD EPYC).", "rev-vdW-DF2 force constants of an adsorbate by finite differences in the DFT code (85 atoms): 47 s on 16 vCPUs (AMD EPYC)."]}